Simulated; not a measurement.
{"formula": "C22H16N2O8", "space_group": "P-1", "property": "effective masses", "method": {"name": "r²SCAN+rVV10 without spin–orbit coupling or phonons, as the bare bands' conductivity masses, averaged over each edge's carriers at 300 K", "program": "The DFT code and BoltzTraP2 26.3.1"}, "notes": ["A carrier's mass is the harmonic mean over directions.", "The distance to the next band is the least at one k-point, among the states within 0.1 eV of the edge.", "A density-of-states mass gives the effective density of states at 300 K, and can lie under the conductivity mass where a band isn't parabolic.", "Values are capped at 50 mₑ. A heavier mass is only rough, and the interpolation's noise can make it far too light.", "Coordinates of k are in the reciprocal axes of the conventional cell.", "The remaining notes are on the crystal's structure and ground state.", "In a crystal of molecules, the gap in r²SCAN+rVV10 was typically 35 to 45% narrower than by G₀W₀ in our tests."], "caution": "Some of these results are doubtful; see the notes after them.", "values": {"electron_mass_mₑ": 8.5, "electron_masses_by_direction_mₑ": {"along a": 3.5, "at 5° from the normal to the ab plane": 19, "at 5° from b": "over 50"}, "electron_density_of_states_mass_mₑ": 5.6, "effective_density_of_conduction_states_at_300_K_per_cm3": 3.3e+20, "conduction_bottom_at": "zone-boundary point k = (0.5, −0.5, 0)", "distance_to_the_next_conduction_band_eV": 0.91, "hole_mass_mₑ": 20, "hole_masses_by_direction_mₑ": {"at 3° from [011]": 8.7, "at 23° from [11−1]": 47, "at 32° from the normal to the bc plane": "over 50"}, "hole_density_of_states_mass_mₑ": 15, "effective_density_of_valence_states_at_300_K_per_cm3": 1.4e+21, "valence_top_at": "near k = (0.21, 0.48, −0.38)", "distance_to_the_next_valence_band_eV": 0.0}, "structure": {"cell": {"a": 3.702, "b": 11.035, "c": 11.984, "alpha": 113.19, "beta": 97.03, "gamma": 88.91}, "sites": [["C", "2i", 0.011, 0.0271, 0.0614], ["C", "2i", 0.0812, 0.5673, 0.426], ["C", "2i", 0.0984, 0.9682, 0.7392], ["C", "2i", 0.1128, 0.5553, 0.6284], ["C", "2i", 0.116, 0.0385, 0.8663], ["C", "2i", 0.1858, 0.6169, 0.5517], ["C", "2i", 0.2047, 0.6513, 0.3629], ["C", "2i", 0.2306, 0.0257, 0.6688], ["C", "2i", 0.2596, 0.1685, 0.9167], ["C", "2i", 0.266, 0.6327, 0.7611], ["C", "2i", 0.384, 0.2214, 0.8415], ["H", "2i", 0.0134, 0.1318, 0.3032], ["H", "2i", 0.0153, 0.5109, 0.809], ["H", "2i", 0.1303, 0.1251, 0.1131], ["H", "2i", 0.2363, 0.9734, 0.5713], ["H", "2i", 0.2824, 0.2278, 0.014], ["H", "2i", 0.3426, 0.7087, 0.5922], ["H", "2i", 0.4818, 0.1897, 0.6641], ["H", "2i", 0.4976, 0.6802, 0.1266], ["O", "2i", 0.1777, 0.606, 0.2473], ["O", "2i", 0.181, 0.5982, 0.8469], ["O", "2i", 0.3425, 0.7639, 0.4289], ["O", "2i", 0.4678, 0.7289, 0.7856], ["N", "2i", 0.3695, 0.1496, 0.7207]], "relaxed_in": "r²SCAN+rVV10", "starting_structure": "a measured one from the Crystallography Open Database"}, "ground_state": {"method": "r²SCAN+rVV10", "program": "dft", "energy_above_hull_meV_per_atom": 208, "magnetic_order": "none"}, "notes_on_the_results": {"notes": ["Electrons, whose edge lies at the zone-boundary point k = (0.5, −0.5, 0): 3.49 mₑ along a, 19.1 at 5° from the normal to the ab plane and 69 at 5° from b, with a harmonic mean of 8.48. Their density-of-states mass, with all bands and valleys, is 5.57 mₑ. At the edge's own wavevector, the next band lies 1.12 eV higher. Among the states within 0.1 eV of the edge, that vertical distance falls to about 0.91 eV.", "Holes, whose edge lies at a point near k = (0.21, 0.48, −0.38): 8.65 mₑ at 3° from [011], 47.1 at 23° from [11−1] and 91 at 32° from the normal to the bc plane, with a harmonic mean of 20.3. Their density-of-states mass, with all bands and valleys, is 14.9 mₑ. At the edge's own wavevector, the next band lies 0.22 eV lower. Among the states within 0.1 eV of the edge, that vertical distance falls to zero.", "HSE06 puts the valence top at zone-boundary point k = (0.5, −0.5, 0), so the holes' masses may differ from these.", "The remaining notes are on the crystal's structure and ground state.", "Its volume ends 6% smaller than in the measured structure from which it began. The calculation leaves out thermal and zero-point expansion."], "on_the_method": {"known_error": "We have no test on crystals of molecules or on bands as narrow as its electrons' and holes', whose masses depend strongly on the functional, and whose real carriers often hop as small polarons."}}, "run_times": {"this_property": ["r²SCAN+rVV10 single point with band energies, 6 runs (48 atoms, 24 k-points): from 4 s (bands at 1 k-point) to 39 s (bands at 320 k-points) on 16 vCPUs, summing to 2.2 min.", "BoltzTraP2, band interpolation and Boltzmann transport (48 atoms, 7 bands, 395 irreducible k-points): 7 s on 4 vCPUs (Intel Xeon).", "Together these used 36 vCPU-minutes."]}}